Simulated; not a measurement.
{"formula": "BaCu4VO(PO4)4", "space_group": "P42_12", "property": "effective masses", "method": {"name": "r²SCAN+U without spin–orbit coupling or phonons, as the bare bands' conductivity masses, averaged over each edge's carriers at 300 K", "program": "The DFT code and BoltzTraP2 26.3.1"}, "notes": ["A carrier's mass is the harmonic mean over directions.", "The distance to the next band is the least at one k-point, among the states within 0.1 eV of the edge.", "The masses are averaged over magnetic domains.", "The moments are held in their order, which a real crystal may have lost at 300 K. Another order, even of nearly the same energy, can halve or double a heavy mass.", "Values are capped at 50 mₑ. A heavier mass is only rough, and the interpolation's noise can make it far too light.", "These masses can depend strongly on the U, and with the same U two codes differed by a quarter in one of our tests. Real carriers in such a crystal may hop as small polarons, which are left out.", "The remaining notes are on the crystal's structure and ground state.", "r²SCAN+U can choose the wrong magnetic order, or give one to a crystal that really has none."], "caution": "Some of these results are doubtful; see the notes after them.", "values": {"electron_mass_mₑ": "over 50", "electron_masses_by_direction_mₑ": {"in the ab plane": "over 50", "along c": "over 50"}, "electron_density_of_states_mass_mₑ": 20, "effective_density_of_conduction_states_at_300_K_per_cm3": 2.3e+21, "distance_to_the_next_conduction_band_of_its_spin_eV": 0.0, "hole_mass_mₑ": "over 50", "hole_masses_by_direction_mₑ": {"in the ab plane": "over 50", "along c": "over 50"}, "hole_density_of_states_mass_mₑ": 18, "effective_density_of_valence_states_at_300_K_per_cm3": 2e+21, "distance_to_the_next_valence_band_of_its_spin_eV": 0.0}, "structure": {"cell": {"a": 9.558, "c": 7.192}, "sites": [["Ba", "2a", 0, 0, 0], ["Cu", "8g", 0.0167, 0.2653, 0.4048], ["V", "2c", 0, 0.5, 0.9782], ["P", "8g", 0.1865, 0.7221, 0.7378], ["O", "2c", 0, 0.5, 0.2048], ["O", "8g", 0.0986, 0.6695, 0.9008], ["O", "8g", 0.1197, 0.8409, 0.2722], ["O", "8g", 0.1329, 0.6532, 0.5525], ["O", "8g", 0.1584, 0.1836, 0.2438]], "relaxed_in": "r²SCAN+U (U = 1 eV on V)", "starting_structure": "a measured one from the Crystallography Open Database"}, "ground_state": {"method": "r²SCAN+U", "program": "dft", "energy_above_hull_meV_per_atom": 0, "magnetic_order": "antiferromagnetic"}, "notes_on_the_results": {"notes": ["Electrons: 52 mₑ in the ab plane and 730 along c, with a harmonic mean of 76. Their density-of-states mass, with all bands and valleys, is 20.3 mₑ. At the edge's own wavevector, the next band of its spin lies 0.02 eV higher. Among the states within 0.1 eV of the edge, that vertical distance falls to zero.", "Holes: 92 mₑ in the ab plane and 600 along c, with a harmonic mean of 130. Their density-of-states mass, with all bands and valleys, is 18.3 mₑ. At the edge's own wavevector, the next band of its spin lies 0.04 eV lower. Among the states within 0.1 eV of the edge, that vertical distance falls to zero.", "The gap of these bands, 1.13 eV, is well under HSE06's, 3.36, but HSE06 can overstate the gaps of such compounds, so either may be the nearer.", "The magnetic cell is twice as large as the crystal's primitive cell. That folds the bands, so the next band can be the same one, brought from another wavevector.", "The interpolation failed our checks on a uniform k-mesh of 45 points, so these masses are from one of 108, with any finer points near the band edges.", "A check of the slopes at some points suggests that the interpolation makes the electrons about 8% too heavy.", "The remaining notes are on the crystal's structure and ground state.", "The crystal has moments on Cu, which has no U, and in our tests on such compounds the gap in r²SCAN+U was typically a third of HSE06's."], "on_the_method": {"known_error": "We have no test on magnets or on bands as narrow as its electrons' and holes', whose masses depend strongly on the functional and the U, and whose real carriers often hop as small polarons."}}, "run_times": {"this_property": ["r²SCAN+U single point with band energies, 20 runs (108 atoms, 32 k-points, spin-polarised): from 1.8 min (bands at 1 k-point) to 20 min (bands at 108 k-points) on 16 vCPUs (AMD EPYC), summing to 4.1 h.", "BoltzTraP2, band interpolation and Boltzmann transport, 2 runs (108 atoms, 20 bands): 4 s (64 irreducible k-points) and 4 s (239 irreducible k-points) on 4 vCPUs.", "Together these used 66 vCPU-hours."]}}